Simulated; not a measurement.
{"material": "PbTiO₃/AgSbO₃ on AgSbO₃(001)", "family": "junctions of perovskite oxides", "design": {"substrate": "AgSbO3", "face": "001", "first": "PbTiO3", "second": "AgSbO3"}, "junction": "PbTiO₃/AgSbO₃ on AgSbO₃(001)", "structure": "perovskite", "substrate": "AgSbO₃", "face": "(001)", "method": {"program": "dft", "version": "0.2.0 for most permittivities and relaxations of superlattices", "settings": "PAW at 520 eV. Each layer is relaxed in r²SCAN as a strained bulk crystal. Its band edges are those of a dielectric-dependent hybrid, which is PBE0 with its share of exact exchange set once to the inverse of the layer's electronic permittivity in r²SCAN. r²SCAN adds the shifts from a finer k-mesh and from spin–orbit coupling. The potentials at the atoms of an r²SCAN superlattice line up the two layers, whose middles are held while the interfaces relax, and the barriers are the mean of its two interfaces'."}, "check_against_measurements": {"summary": "The barrier for holes was compared with five measured junctions (Schafranek et al., 2011; Treske et al., 2015; Baniecki et al., 2017; Kim et al., 2019; Hoffmann et al., 2026), which are too few for a verdict. Two of the five are photoemission values that their authors think 0.3 and 0.4 eV too small, and two more junctions were left out since laboratories disagree. Its mean error was 0.58 eV in a value, more than the measured values' mean size of 0.34 eV, and 0.43 eV in a change between two junctions, which beats predicting no change (0.73 eV) only through one of the five. Two barriers calculated as 1.1 eV were measured as 0.16 and 0.30 eV, and one calculated as −0.54 eV as 0.15 eV. HSE06, which hadn't been chosen beforehand, did better on the same five, with 0.37 eV in a value and 0.16 eV in a change. The barrier for electrons did worse than predicting no change, with a mean error of 1.2 eV on six junctions, whose values were derived from valence offsets and gaps, or from tunnelling fits that their authors call underestimates (Kim et al., 2017 and 2019; Cho et al., 2021). Alloys and the gaps are unchecked.", "properties": {"barrier for holes": {"bar": "missed, with too few cases, an error in a change of 0.43 eV, against a bar of 0.35 and 0.73 for predicting no change, and an error in a value of 0.58 eV, against a bar of 0.17", "least_change_taken_as_resolved": "0.75 eV"}}, "failed": {"barrier for electrons": "an error in a change of 0.83 eV, against a bar of 0.13 and 0.27 for predicting no change"}}, "warnings": "An alloy is one small ordered cell, the interfaces are undoped, and the atoms don't vibrate. Whether a layer could be grown, or would relax its strain, separate or take another structure, is untested. Each bulk layer keeps a centre of inversion, so a ferroelectric is calculated unpolarised. The superlattice's free planes can polarise. In five junctions with a titanate, barring their moves in the plane changed the r²SCAN line-up by up to 0.05 eV. Relaxed in the DFT code's r²SCAN, eleven alloys' lattice constants lay from 0.1% below to 0.8% above the interpolated ones, so an alloy's strains can be out by that much. Two B cations in equal amounts are in rock-salt order, whose gap may be far from a random alloy's. The layers share an AO plane at one interface and a BO₂ plane at the other, and the barriers are the mean of the two. Those planes leave no charge even where the cations' valences differ, so any electron gas is left out.", "definitions": "The barrier for electrons is the second layer's conduction edge less the first's, and that for holes is the first's valence edge less the second's. Of the four methods, the last is the result, and the only one that the check against measurements speaks of. The substrate only sets the lattice in the plane. Strain is positive under tension, against a lattice that in an alloy is interpolated linearly between calculated ones.", "barriers_from_the_first_layer_into_the_second_eV": {"r²SCAN": {"electrons": -1.754, "holes": 0.14}, "HSE06": {"electrons": -2.253, "holes": 0.687}, "dielectric-dependent hybrid": {"electrons": -2.024, "holes": 0.646}, "that hybrid with spin–orbit coupling": {"electrons": -1.98, "holes": 0.576}}, "calculated_alignment": "staggered (type II)", "layers": [{"material": "PbTiO₃", "is_an_ordered_model_of_an_alloy": false, "strains_along_the_cell_vectors_in_the_plane_percent": [-0.77, -0.77], "principal_strains_in_the_plane_percent": [-0.77, -0.77], "strain_along_the_growth_percent": 0.8, "mean_bonds_A": {"Ti–O": 1.966}, "mean_B_O_B_angles_degrees": {"in the plane": 171.2, "across the plane": 179.8}, "electronic_permittivity_r2scan": 7.59, "share_of_exact_exchange": 0.132, "orbitals_of_the_edges_r2scan": {"valence": {"O 2p": 0.728, "Pb 6s": 0.269}, "conduction": {"Ti 3d": 0.999}}, "gap_eV": {"r²SCAN": 1.804, "HSE06": 2.615, "dielectric-dependent hybrid": 2.436, "that hybrid with spin–orbit coupling": 2.404}, "structure_before_relaxing_A": {"symbols": ["O", "O", "O", "O", "O", "O", "O", "O", "O", "O", "O", "O", "Ti", "Ti", "Ti", "Ti", "Pb", "Pb", "Pb", "Pb"], "cell": [[5.521, 0.0, 0.0], [0.0, 5.521, 0.0], [0.0, 0.0, 7.905715]], "positions": [[1.242225, 1.518275, -0.197635], [4.002725, 1.242225, 0.197635], [1.518275, 4.278775, -0.197635], [4.278775, 4.002725, 0.197635], [0.276061, 0.0, 1.976429], [2.484439, 2.7605, 1.976429], [1.518275, 1.242225, 4.150493], [4.278775, 1.518275, 3.755223], [1.242225, 4.002725, 4.150493], [4.002725, 4.278775, 3.755223], [-0.276061, 0.0, 5.929286], [3.036561, 2.7605, 5.929286], [0.0, 0.0, 0.0], [2.7605, 2.7605, 0.0], [0.0, 0.0, 3.952858], [2.7605, 2.7605, 3.952858], [2.7605, 0.0, 1.976429], [0.0, 2.7605, 1.976429], [2.7605, 0.0, 5.929286], [0.0, 2.7605, 5.929286]]}, "structure_after_relaxing_A": {"symbols": ["O", "O", "O", "O", "O", "O", "O", "O", "O", "O", "O", "O", "Ti", "Ti", "Ti", "Ti", "Pb", "Pb", "Pb", "Pb"], "cell": [[5.521, 0.0, 0.0], [0.0, 5.521, 0.0], [0.0, -0.000561, 7.931781]], "positions": [[1.273481, 1.486468, 7.929686], [4.033981, 1.273471, 0.002096], [1.487019, 4.246968, 7.929686], [4.247519, 4.033971, 0.002096], [0.003285, -0.00014, 1.982945], [2.757215, 2.76036, 1.982945], [1.487019, 1.27319, 3.967986], [4.247519, 1.486749, 3.963795], [1.273481, 4.03369, 3.967986], [4.033981, 4.247249, 3.963795], [5.517715, -0.000421, 5.948836], [2.763785, 2.760079, 5.948836], [0.0, -0.0, 0.0], [2.7605, 2.7605, 0.0], [-0.0, -0.000281, 3.965891], [2.7605, 2.760219, 3.965891], [2.760271, -0.00014, 1.982945], [0.000229, 2.76036, 1.982945], [2.760729, -0.000421, 5.948836], [-0.000229, 2.760079, 5.948836]]}}, {"material": "AgSbO₃", "is_an_ordered_model_of_an_alloy": false, "strains_along_the_cell_vectors_in_the_plane_percent": [0.0, 0.0], "principal_strains_in_the_plane_percent": [-0.0, -0.0], "strain_along_the_growth_percent": 0.02, "mean_bonds_A": {"Sb–O": 1.999}, "mean_B_O_B_angles_degrees": {"in the plane": 155.1, "across the plane": 155.3}, "electronic_permittivity_r2scan": 6.02, "share_of_exact_exchange": 0.166, "orbitals_of_the_edges_r2scan": {"valence": {"O 2s": 0.007, "O 2p": 0.34, "Sb 5p": 0.006, "Ag 4d": 0.645}, "conduction": {"O 2s": 0.175, "O 2p": 0.364, "Sb 5s": 0.211, "Ag 5s": 0.16, "Ag 4d": 0.089}}, "gap_eV": {"r²SCAN": 0.19, "HSE06": 1.049, "dielectric-dependent hybrid": 1.058, "that hybrid with spin–orbit coupling": 1.001}, "structure_before_relaxing_A": {"symbols": ["O", "O", "O", "O", "O", "O", "O", "O", "O", "O", "O", "O", "Sb", "Sb", "Sb", "Sb", "Ag", "Ag", "Ag", "Ag"], "cell": [[5.521, 0.0, 0.0], [0.0, 5.521, 0.0], [0.0, 0.0, 7.808]], "positions": [[1.242225, 1.518275, -0.195197], [4.002725, 1.242225, 0.195197], [1.518275, 4.278775, -0.195197], [4.278775, 4.002725, 0.195197], [0.276054, 0.0, 1.952], [2.484446, 2.7605, 1.952], [1.518275, 1.242225, 4.099197], [4.278775, 1.518275, 3.708803], [1.242225, 4.002725, 4.099197], [4.002725, 4.278775, 3.708803], [-0.276054, 0.0, 5.856], [3.036554, 2.7605, 5.856], [0.0, 0.0, 0.0], [2.7605, 2.7605, 0.0], [0.0, 0.0, 3.904], [2.7605, 2.7605, 3.904], [2.7605, 0.0, 1.952], [0.0, 2.7605, 1.952], [2.7605, 0.0, 5.856], [0.0, 2.7605, 5.856]]}, "structure_after_relaxing_A": {"symbols": ["O", "O", "O", "O", "O", "O", "O", "O", "O", "O", "O", "O", "Sb", "Sb", "Sb", "Sb", "Ag", "Ag", "Ag", "Ag"], "cell": [[5.521, 0.0, 0.0], [0.0, 5.521, 0.0], [0.0, 0.035049, 7.809825]], "positions": [[1.162077, 1.632699, 7.508293], [3.922577, 1.162849, 0.301533], [1.598423, 4.393199, 7.508293], [4.358923, 3.923349, 0.301533], [0.427172, 0.008762, 1.952456], [2.333328, 2.769262, 1.952456], [1.598423, 1.180374, 4.206445], [4.358923, 1.615175, 3.60338], [1.162077, 3.940874, 4.206445], [3.922577, 4.375675, 3.60338], [5.093828, 0.026286, 5.857369], [3.187672, 2.786786, 5.857369], [0.0, -0.0, -0.0], [2.7605, 2.7605, -0.0], [0.0, 0.017524, 3.904913], [2.7605, 2.778024, 3.904913], [2.757828, 0.008762, 1.952456], [0.002672, 2.769262, 1.952456], [2.763172, 0.026286, 5.857369], [-0.002672, 2.786786, 5.857369]]}}], "superlattice": {"thicknesses_A": {"AgSbO₃": 21.5, "PbTiO₃": 25.8}, "atoms_held": [1, 3, 6, 8, 11, 14, 17, 20, 23, 26, 29, 31, 34, 36, 39, 42, 45, 48, 51, 53, 56, 59, 63, 66, 70, 73, 76, 79, 82, 85, 89, 92, 95, 98, 102, 105, 108, 111, 115, 118], "structure_before_relaxing_A": {"symbols": ["O", "O", "O", "O", "O", "O", "O", "O", "O", "O", "O", "O", "O", "O", "O", "O", "O", "O", "O", "O", "O", "O", "O", "O", "O", "O", "O", "O", "O", "O", "O", "O", "O", "Sb", "Sb", "Sb", "Sb", "Sb", "Sb", "Sb", "Sb", "Sb", "Sb", "Sb", "Ag", "Ag", "Ag", "Ag", "Ag", "Ag", "Ag", "Ag", "Ag", "Ag", "Ag", "O", "O", "O", "O", "O", "O", "O", "O", "O", "O", "O", "O", "O", "O", "O", "O", "O", "O", "O", "O", "O", "O", "O", "O", "O", "O", "O", "O", "O", "O", "O", "O", "O", "O", "O", "O", "O", "O", "O", "Ti", "Ti", "Ti", "Ti", "Ti", "Ti", "Ti", "Ti", "Ti", "Ti", "Ti", "Ti", "Ti", "Pb", "Pb", "Pb", "Pb", "Pb", "Pb", "Pb", "Pb", "Pb", "Pb", "Pb", "Pb", "Pb"], "cell": [[5.521, 0.0, 0.0], [0.0, 5.521, 0.0], [0.0, 0.094562, 47.255307]], "positions": [[1.162077, 1.692212, 46.953775], [1.162077, 1.632699, 7.508293], [1.162077, 1.667748, 15.318118], [3.922577, 1.197898, 8.111358], [3.922577, 1.232947, 15.921183], [1.598423, 4.452712, 46.953775], [1.598423, 4.393199, 7.508293], [1.598423, 4.428248, 15.318118], [4.358923, 3.958398, 8.111358], [4.358923, 3.993447, 15.921183], [0.427172, 0.008762, 1.952456], [0.427172, 0.043811, 9.762281], [0.427172, 0.07886, 17.572106], [2.333328, 2.769262, 1.952456], [2.333328, 2.804311, 9.762281], [2.333328, 2.83936, 17.572106], [1.598423, 1.180374, 4.206445], [1.598423, 1.215423, 12.01627], [1.598423, 1.250472, 19.826095], [4.358923, 1.615175, 3.60338], [4.358923, 1.650224, 11.413205], [4.358923, 1.685273, 19.22303], [1.162077, 3.940874, 4.206445], [1.162077, 3.975923, 12.01627], [1.162077, 4.010972, 19.826095], [3.922577, 4.375675, 3.60338], [3.922577, 4.410724, 11.413205], [3.922577, 4.445773, 19.22303], [5.093828, 0.026286, 5.857369], [5.093828, 0.061335, 13.667194], [3.187672, 2.786786, 5.857369], [3.187672, 2.821835, 13.667194], [3.187672, 2.856884, 21.477019], [0.0, 0.0, -0.0], [0.0, 0.035049, 7.809825], [0.0, 0.070098, 15.61965], [2.7605, 2.795549, 7.809825], [2.7605, 2.830598, 15.61965], [0.0, 0.017524, 3.904913], [0.0, 0.052573, 11.714738], [0.0, 0.087622, 19.524563], [2.7605, 2.778024, 3.904913], [2.7605, 2.813073, 11.714738], [2.7605, 2.848122, 19.524563], [2.757828, 0.008762, 1.952456], [2.757828, 0.043811, 9.762281], [2.757828, 0.07886, 17.572106], [0.002672, 2.769262, 1.952456], [0.002672, 2.804311, 9.762281], [0.002672, 2.83936, 17.572106], [2.763172, 0.026286, 5.857369], [2.763172, 0.061335, 13.667194], [5.518328, 2.786786, 5.857369], [5.518328, 2.821835, 13.667194], [5.518328, 2.856884, 21.477019], [1.273481, 1.583274, 23.457869], [1.273481, 1.582713, 31.38965], [1.273481, 1.582152, 39.321431], [4.033981, 1.369716, 23.46206], [4.033981, 1.369155, 31.393841], [4.033981, 1.368594, 39.325622], [4.033981, 1.273471, 0.002096], [1.487019, 4.343774, 23.457869], [1.487019, 4.343213, 31.38965], [1.487019, 4.342652, 39.321431], [4.247519, 4.130216, 23.46206], [4.247519, 4.129655, 31.393841], [4.247519, 4.129094, 39.325622], [4.247519, 4.033971, 0.002096], [0.003285, 0.096105, 25.442909], [0.003285, 0.095544, 33.37469], [0.003285, 0.094983, 41.306471], [2.757215, 2.856605, 25.442909], [2.757215, 2.856044, 33.37469], [2.757215, 2.855483, 41.306471], [1.487019, 1.369435, 27.42795], [1.487019, 1.368874, 35.359731], [1.487019, 1.368313, 43.291512], [4.247519, 1.582994, 27.423759], [4.247519, 1.582433, 35.35554], [4.247519, 1.581872, 43.287321], [1.273481, 4.129935, 27.42795], [1.273481, 4.129374, 35.359731], [1.273481, 4.128813, 43.291512], [4.033981, 4.343494, 27.423759], [4.033981, 4.342933, 35.35554], [4.033981, 4.342372, 43.287321], [5.517715, 0.096385, 21.477019], [5.517715, 0.095824, 29.4088], [5.517715, 0.095263, 37.340581], [5.517715, 0.094702, 45.272362], [2.763785, 2.856324, 29.4088], [2.763785, 2.855763, 37.340581], [2.763785, 2.855202, 45.272362], [0.0, 0.096245, 23.459964], [0.0, 0.095684, 31.391745], [0.0, 0.095123, 39.323526], [2.7605, 2.856745, 23.459964], [2.7605, 2.856184, 31.391745], [2.7605, 2.855623, 39.323526], [2.7605, 2.7605, -0.0], [0.0, 0.095964, 27.425855], [0.0, 0.095403, 35.357636], [0.0, 0.094842, 43.289417], [2.7605, 2.856464, 27.425855], [2.7605, 2.855903, 35.357636], [2.7605, 2.855342, 43.289417], [2.760271, 0.096105, 25.442909], [2.760271, 0.095544, 33.37469], [2.760271, 0.094983, 41.306471], [0.000229, 2.856605, 25.442909], [0.000229, 2.856044, 33.37469], [0.000229, 2.855483, 41.306471], [2.760729, 0.096385, 21.477019], [2.760729, 0.095824, 29.4088], [2.760729, 0.095263, 37.340581], [2.760729, 0.094702, 45.272362], [5.520771, 2.856324, 29.4088], [5.520771, 2.855763, 37.340581], [5.520771, 2.855202, 45.272362]]}, "structure_after_relaxing_A": {"symbols": ["O", "O", "O", "O", "O", "O", "O", "O", "O", "O", "O", "O", "O", "O", "O", "O", "O", "O", "O", "O", "O", "O", "O", "O", "O", "O", "O", "O", "O", "O", "O", "O", "O", "Sb", "Sb", "Sb", "Sb", "Sb", "Sb", "Sb", "Sb", "Sb", "Sb", "Sb", "Ag", "Ag", "Ag", "Ag", "Ag", "Ag", "Ag", "Ag", "Ag", "Ag", "Ag", "O", "O", "O", "O", "O", "O", "O", "O", "O", "O", "O", "O", "O", "O", "O", "O", "O", "O", "O", "O", "O", "O", "O", "O", "O", "O", "O", "O", "O", "O", "O", "O", "O", "O", "O", "O", "O", "O", "O", "Ti", "Ti", "Ti", "Ti", "Ti", "Ti", "Ti", "Ti", "Ti", "Ti", "Ti", "Ti", "Ti", "Pb", "Pb", "Pb", "Pb", "Pb", "Pb", "Pb", "Pb", "Pb", "Pb", "Pb", "Pb", "Pb"], "cell": [[5.521, 0.0, 0.0], [0.0, 5.521, 0.0], [0.0, 0.094562, 47.255307]], "positions": [[1.272045, 1.561777, 47.053756], [1.162077, 1.632699, 7.508293], [1.148832, 1.677347, 15.350201], [3.922577, 1.197898, 8.111358], [3.90964, 1.227078, 15.926279], [1.478766, 4.296615, 47.040997], [1.598423, 4.393199, 7.508293], [1.596704, 4.432926, 15.302], [4.358923, 3.958398, 8.111358], [4.365737, 3.982624, 15.893474], [0.396866, -0.048557, 1.984108], [0.427172, 0.043811, 9.762281], [0.387746, 0.015566, 17.563619], [2.42832, 2.751655, 1.974356], [2.333328, 2.804311, 9.762281], [2.358512, 2.925302, 17.562433], [1.609097, 1.170736, 4.194361], [1.598423, 1.215423, 12.01627], [1.63907, 1.221982, 19.670749], [4.381671, 1.635703, 3.602922], [4.358923, 1.650224, 11.413205], [4.377182, 1.714814, 19.225501], [1.146595, 3.930748, 4.204407], [1.162077, 3.975923, 12.01627], [1.140711, 3.999884, 19.848019], [3.900719, 4.400562, 3.616435], [3.922577, 4.410724, 11.413205], [3.866746, 4.510604, 19.361371], [5.090813, 0.030991, 5.865543], [5.093828, 0.061335, 13.667194], [3.188762, 2.783459, 5.86189], [3.187672, 2.821835, 13.667194], [3.018539, 2.806933, 21.458688], [0.008768, -0.010621, 0.044214], [0.0, 0.035049, 7.809825], [-0.006144, 0.067331, 15.613969], [2.7605, 2.795549, 7.809825], [2.759223, 2.835404, 15.612922], [-0.003836, 0.019713, 3.922107], [0.0, 0.052573, 11.714738], [0.008705, 0.096449, 19.512844], [2.760475, 2.783501, 3.916498], [2.7605, 2.813073, 11.714738], [2.756313, 2.850858, 19.510127], [2.782674, 0.043509, 1.899086], [2.757828, 0.043811, 9.762281], [2.755049, 0.075704, 17.562361], [0.00771, 2.775537, 1.89629], [0.002672, 2.804311, 9.762281], [0.006492, 2.846336, 17.569757], [2.757535, 0.024725, 5.857532], [2.763172, 0.061335, 13.667194], [5.520351, 2.782508, 5.858797], [5.518328, 2.821835, 13.667194], [5.540876, 2.820241, 21.653073], [1.3356, 1.476421, 23.44273], [1.273481, 1.582713, 31.38965], [1.26593, 1.529554, 39.288662], [4.063568, 1.442085, 23.601362], [4.033981, 1.369155, 31.393841], [4.020508, 1.373606, 39.336619], [3.984549, 1.207968, 0.127479], [1.308181, 4.215826, 23.385722], [1.487019, 4.343213, 31.38965], [1.376178, 4.262296, 39.31323], [4.054075, 4.272379, 23.555135], [4.247519, 4.129655, 31.393841], [4.158345, 4.168288, 39.336623], [4.266595, 3.968771, 0.147625], [-0.01515, 0.072696, 25.444504], [0.003285, 0.095544, 33.37469], [-0.018032, 0.074739, 41.316843], [2.629669, 2.886971, 25.446662], [2.757215, 2.856044, 33.37469], [2.637503, 2.792293, 41.293366], [1.326023, 1.48493, 27.450547], [1.487019, 1.368874, 35.359731], [1.320333, 1.456498, 43.359299], [4.092187, 1.473101, 27.400747], [4.247519, 1.582433, 35.35554], [4.071136, 1.424658, 43.226835], [1.301143, 4.200536, 27.471964], [1.273481, 4.129374, 35.359731], [1.303606, 4.186947, 43.332155], [4.060822, 4.271285, 27.420635], [4.033981, 4.342933, 35.35554], [4.090989, 4.230823, 43.222453], [5.290265, 0.213337, 21.460258], [5.447777, 0.109335, 29.415007], [5.517715, 0.095263, 37.340581], [5.323676, 0.042581, 45.30435], [2.720183, 2.847917, 29.413435], [2.763785, 2.855763, 37.340581], [2.845354, 2.805754, 45.269004], [0.090515, 0.081931, 23.481422], [0.0, 0.095684, 31.391745], [0.070609, 0.123927, 39.295017], [2.86364, 2.832097, 23.479254], [2.7605, 2.856184, 31.391745], [2.828778, 2.883931, 39.343066], [2.7525, 2.782468, 0.119598], [0.108411, 0.08523, 27.434869], [0.0, 0.095403, 35.357636], [0.059529, 0.129912, 43.23742], [2.857567, 2.850167, 27.431966], [2.7605, 2.855903, 35.357636], [2.849182, 2.907756, 43.349982], [2.95447, 0.067962, 25.464879], [2.760271, 0.095544, 33.37469], [2.914765, 0.20842, 41.305132], [0.185244, 2.83729, 25.422046], [0.000229, 2.856044, 33.37469], [0.17322, 2.939961, 41.30148], [2.81642, 0.060386, 21.666234], [2.895068, 0.089345, 29.415825], [2.760729, 0.095263, 37.340581], [2.821175, 0.223202, 45.246668], [5.652255, 2.839627, 29.405559], [5.520771, 2.855763, 37.340581], [5.629407, 2.915045, 45.245317]]}}, "run_times": ["r²SCAN relaxation of a strained layer in the DFT code, 4 runs (20 atoms): 26 to 69 s each on 16 vCPUs (AMD EPYC, Intel Xeon).", "r²SCAN bands and permittivity of a strained layer in the DFT code, 2 runs (20 atoms): 71 to 319 s each on 16 vCPUs (AMD EPYC, Intel Xeon).", "r²SCAN, HSE06, dielectric-dependent hybrid and spin–orbit levels of a strained layer in the DFT code, 2 runs (20 atoms): 135 to 171 s each on 16 vCPUs (AMD EPYC, Intel Xeon).", "r²SCAN relaxation of the superlattice (120 atoms): 613 s on 16 vCPUs (Intel Xeon)."]}